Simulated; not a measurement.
{"formula": "NiTe", "space_group": "P6_3/mmc", "property": "magnetic moments under pressure", "method": {"name": "r²SCAN, from cells of slightly less and more volume with the shape and atoms relaxed, at 0 K", "program": "dft", "known_error": "In our tests of r²SCAN on three strongly magnetic metals, the net moment's fall with pressure was within 12% of the measured one in two of them, but three times too small in YFe₂, and in 29 crystals whose d ln m/d ln V was 1 or more, another meta-GGA found no magnetic order in half, and typically differed by a factor of two in the rest."}, "notes": ["The values leave out spin–orbit coupling.", "The remaining notes are on the crystal's structure and ground state.", "A real form can lie above another if it is made at high pressure or temperature. DFT can also misrank two forms, as r²SCAN puts rutile above anatase, and hcp Co above bcc."], "caution": "Some of these results are doubtful; see the notes after them.", "values": {"log_moment_slope_with_log_volume": null, "hydrostatic_bulk_modulus_GPa": 55.3}, "measured": ["Measured: bulk modulus 103 GPa."], "structure": {"cell": {"a": 4.007, "c": 5.321}, "sites": [["Ni", "2a", 0, 0, 0], ["Te", "2c", "1/3", "2/3", 0.25]], "relaxed_in": "r²SCAN", "starting_structure": "a calculated one from the Materials Project"}, "ground_state": {"method": "r²SCAN", "program": "dft", "energy_above_hull_meV_per_atom": 46, "magnetic_order": "antiferromagnetic", "kind_of_order_is_decided_in_this_method": false}, "notes_on_the_results": {"notes": ["With 2% less and more volume (steps of 0.02 in ln V), and the shape and atoms relaxed, in the same magnetic order, the pressure changes by +1.09 and −1.13 GPa, which is a bulk modulus of 55.3 GPa. Each 1% of volume changes a by 0.29% and c by 0.43%.", "The integral of the spin density's size, which is 0.30 μB per atom, changes by −51.08% when squeezed and by +28.30% when stretched. Those make no single slope, as where the spin state changes. The squeezed side alone gives a d ln m/d ln V of 25.54 and the stretched side 14.15, and neither counts as a result.", "The remaining notes are on the crystal's structure and ground state.", "Another structure of this formula, one built by analogy with a form of NiSe, in space group R3m, lies 42 meV per atom below the crystal.", "The magnetic order is undecided, since the lowest states are too close to rank with confidence. DFT often gives a metal weak moments that the real one lacks, so this one's may not be real."]}, "run_times": {"this_property": ["r²SCAN relaxation in a fixed cell, 6 runs (4 atoms, 3,757 k-points, spin-polarised, 1 step): 13 to 18 s each on 16 vCPUs (AMD EPYC), summing to 92 s."]}}